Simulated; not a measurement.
{"formula": "Ca2ZnO3", "space_group": "Cmc2_1", "property": "phonon spectrum", "method": {"name": "harmonic phonons by finite displacements in r²SCAN", "program": "The DFT code for the forces and phonopy 4.13 for the interpolation, with our own scripts for the force constants and sums", "known_error": "In our tests of r²SCAN on insulators without moments, the highest optical frequency at Γ, without any longitudinal shift, was typically 1.3% from the measured one (91 crystals) and the entropy at 298 K 1.2% (62), with nine in ten within about 6 and 4%, but one soft polar mode was 30% too low."}, "notes": ["The force constants are from frozen waves at 8 distinct wavevectors, on a superlattice that is at least 12 Å across.", "The LO–TO splitting is from Born charges and ε∞ found by perturbation theory with r²SCAN.", "The optical frequencies at Γ are without the shift of the longitudinal modes.", "The sums over the modes are given whether or not the crystal survives to each temperature, and leave out anharmonicity and thermal expansion.", "An instability between the calculated wavevectors could be missed, as could a weak one to a uniform strain.", "The Debye temperature is that of a Debye spectrum with the same mean frequency, and can lie far from the usual one, which rests on the sound waves.", "The dispersion's lines are in the reciprocal axes of the conventional cell, and run from Γ up to the wave that doubles the primitive cell. A point with * is interpolated, which is least sure for the lowest branches, and can make a real mode imaginary. At ζ = 0 the longitudinal modes have their shift for that direction.", "Wavevectors q are in the reciprocal axes of the conventional cell.", "The remaining notes are on the crystal's structure and ground state.", "The gap in r²SCAN is typically 20 to 30% too narrow, by our tests."], "values": {"has_imaginary_modes": false, "highest_frequency_cm-1": 610, "optical_frequencies_at_gamma_cm-1": [126, 140, 153, 157, 165, 175, 201, 201, 215, 239, 256, 262, 268, 275, 287, 301, 311, 315, 333, 334, 362, 375, 378, 380, 386, 417, 420, 427, 448, 464, 465, 544, 544], "highest_longitudinal_frequency_at_gamma_cm-1": 610, "frequencies_at_zone_boundary_cm-1": {"q = (1, 0, 0)": [45, 71, 83, 105, 108, 143, 149, 176, 198, 202, 206, 217, 218, 228, 247, 267, 273, 280, 290, 306, 312, 335, 340, 348, 361, 385, 400, 411, 421, 430, 432, 444, 527, 545, 550, 567], "q = (1/2, 1/2, 0)": [52, 72, 79, 107, 111, 150, 156, 170, 185, 192, 199, 202, 243, 250, 253, 260, 261, 284, 291, 297, 304, 331, 354, 366, 367, 378, 381, 405, 417, 421, 454, 473, 496, 510, 572, 583], "q = (1/2, 1/2, 1/2)": [102, 102, 133, 133, 147, 147, 157, 157, 166, 166, 173, 173, 244, 244, 287, 287, 314, 314, 327, 327, 332, 332, 352, 352, 380, 380, 391, 391, 425, 425, 487, 487, 495, 495, 567, 567], "q = (1, 0, 1/2)": [103, 103, 133, 133, 142, 142, 157, 157, 170, 170, 172, 172, 256, 256, 277, 277, 312, 312, 332, 332, 333, 333, 354, 354, 356, 356, 414, 414, 415, 415, 486, 486, 506, 506, 561, 561], "q = (0, 0, 1/2)": [105, 105, 116, 116, 119, 119, 146, 146, 213, 213, 213, 213, 226, 226, 294, 294, 314, 314, 320, 320, 327, 327, 370, 370, 391, 391, 404, 404, 443, 443, 469, 469, 470, 470, 552, 552]}, "dispersion_cm-1": {"(ζ, 0, 0)": {"ζ = 0": [0, 0, 0, 126, 140, 153, 157, 165, 175, 201, 201, 218, 239, 256, 262, 268, 277, 287, 301, 311, 315, 333, 334, 362, 375, 380, 386, 407, 417, 427, 448, 455, 465, 544, 544, 587], "ζ = 1/2*": [26, 57, 89, 103, 114, 147, 155, 166, 179, 204, 212, 213, 236, 241, 259, 265, 268, 284, 297, 303, 314, 336, 337, 354, 367, 382, 397, 413, 416, 428, 440, 446, 496, 547, 548, 579], "ζ = 1": [45, 71, 83, 105, 108, 143, 149, 176, 198, 202, 206, 217, 218, 228, 247, 267, 273, 280, 290, 306, 312, 335, 340, 348, 361, 385, 400, 411, 421, 430, 432, 444, 527, 545, 550, 567]}, "(0, ζ, 0)": {"ζ = 0": [0, 0, 0, 126, 140, 153, 157, 165, 175, 201, 201, 215, 239, 256, 262, 268, 275, 287, 301, 311, 315, 333, 334, 375, 378, 380, 382, 386, 420, 421, 448, 464, 465, 520, 544, 610], "ζ = 1/2*": [43, 53, 89, 97, 130, 139, 155, 170, 185, 197, 199, 216, 240, 248, 253, 255, 261, 281, 297, 298, 303, 329, 356, 361, 371, 378, 383, 403, 414, 418, 459, 463, 502, 511, 564, 589], "ζ = 1": [45, 71, 83, 105, 108, 143, 149, 176, 198, 202, 206, 217, 218, 228, 247, 267, 273, 280, 290, 306, 312, 335, 340, 348, 361, 385, 400, 411, 421, 430, 432, 444, 527, 545, 550, 567]}, "(0, 0, ζ)": {"ζ = 0": [0, 0, 0, 126, 140, 153, 157, 165, 175, 201, 201, 215, 239, 261, 262, 275, 287, 298, 311, 315, 333, 334, 362, 375, 378, 380, 386, 417, 420, 427, 448, 464, 465, 520, 544, 548], "ζ = 1/4*": [66, 69, 93, 138, 139, 146, 157, 164, 165, 169, 177, 236, 253, 260, 278, 288, 306, 306, 306, 307, 329, 334, 365, 374, 387, 388, 393, 415, 424, 436, 457, 458, 467, 510, 547, 551], "ζ = 1/2": [105, 105, 116, 116, 119, 119, 146, 146, 213, 213, 213, 213, 226, 226, 294, 294, 314, 314, 320, 320, 327, 327, 370, 370, 391, 391, 404, 404, 443, 443, 469, 469, 470, 470, 552, 552]}}, "density_of_states": {"bin_width_cm-1": 40, "percent_of_modes": [0, 2, 7, 10, 10, 6, 6, 13, 9, 11, 8, 5, 5, 3, 4, 0]}, "mean_frequency_cm-1": 300, "mean_frequency_by_element_cm-1": {"Ca": 242, "Zn": 176, "O": 380}, "debye_temperature_of_the_mean_frequency_K": 576, "widest_gap_cm-1": 0, "zero_point_energy_meV_per_atom": 55.8, "vibrational_free_energy_meV_per_atom": {"50 K": 56, "100 K": 54, "200 K": 44, "298 K": 26, "600 K": -67, "1000 K": -249}, "vibrational_entropy_J_per_K_mol_atoms": {"50 K": 1.2, "100 K": 5.0, "200 K": 13.8, "298 K": 21.4, "600 K": 37.1, "1000 K": 49.4}, "isochoric_heat_capacity_J_per_K_mol_atoms": {"50 K": 2.8, "100 K": 8.6, "200 K": 16.9, "298 K": 20.6, "600 K": 23.7, "1000 K": 24.5}, "isochoric_specific_heat_at_298_K_J_per_g_K": 0.638, "mean_on_site_force_constant_N_per_m": {"Ca": 164, "Zn": 155, "O": 149}, "rms_displacement_along_one_axis_at_298_K_Å": {"Ca": 0.087, "Zn": 0.088, "O": 0.092}, "rms_displacement_along_one_axis_at_0_K_Å": {"Ca": 0.047, "Zn": 0.043, "O": 0.058}, "rms_displacement_by_axis_at_298_K_Å": {"Ca": {"a": 0.088, "b": 0.094, "c": 0.079}, "Zn": {"a": 0.09, "b": 0.084, "c": 0.09}, "O": {"a": 0.094, "b": 0.095, "c": 0.087}}}, "structure": {"cell": {"a": 11.246, "b": 6.483, "c": 4.83}, "sites": [["Ca", "8b", 0.1601, 0.1772, 0], ["Zn", "4a", 0, 0.3382, 0.4701], ["O", "4a", 0, 0.3683, 0.051], ["O", "8b", 0.1536, 0.1766, 0.5095]], "relaxed_in": "r²SCAN", "starting_structure": "a calculated one from the Alexandria database"}, "ground_state": {"method": "r²SCAN", "program": "dft", "energy_above_hull_meV_per_atom": 100, "magnetic_order": "none"}, "notes_on_the_results": {"notes": ["The zone's boundary is listed only where a wave doubles the cell. The softest mode there has 59% of its kinetic energy on Ca, 29% on O and 11% on Zn.", "The spectrum has no gap wider than 6 cm⁻¹."]}, "run_times": {"this_property": ["r²SCAN single point, 23 runs (12 atoms, 128 k-points): 18 to 26 s each on 4 vCPUs (AMD EPYC), summing to 8.7 min.", "r²SCAN single point, 48 runs (24 atoms, 64 k-points): 13 to 23 s each on 16 vCPUs (AMD EPYC), summing to 14 min.", "r²SCAN single point, 56 runs: from 13 s (24 atoms, 64 k-points) to 73 s (48 atoms, 32 k-points) on 16 vCPUs, summing to 37 min.", "r²SCAN DFPT permittivity and Born charges with their ground state (12 atoms, 48 k-points, further k-points of its own for the field's response): 13 s on 16 vCPUs (AMD EPYC).", "phonopy, phonon spectrum and thermal properties from given force constants (12 atoms): 3 s on 4 vCPUs (AMD EPYC).", "phonopy, phonon density of states from given force constants (12 atoms): 2 s on 4 vCPUs (AMD EPYC).", "phonopy, phonon dispersion from given force constants (12 atoms): 2 s on 4 vCPUs (AMD EPYC).", "Together these used 14 vCPU-hours."]}}